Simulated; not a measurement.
{"fragment": "cyclo[CH2CH2CH2CH2CH]", "formula": "C5H9", "face": "TiN(100)", "about": "Part of a network of reactions for the thermal atomic layer deposition of TiN on itself. The slab was cut from the crystal at rev-vdW-DF2's lattice (a = 4.230 Å), and is 6.4 Å thick, with its lowest 50% of atoms held and N and Ti outermost. In rev-vdW-DF2 it had the lowest surface energy of 6 endings with the film's own formula, of 6 low-index faces that aren't polar, each in its smallest cell. In rev-vdW-DF2's tests of this slab with Cl, CO and an adatom, a finer k-mesh than the energies' moved an energy of adsorption by up to 0.03 eV (1.4%), a wider cell (where the site was the same) by 0.010 eV (0.5%), and more held layers by 0.12 eV (6.2%), where the percentages are of those energies' mean size. Its low work function can bring the program's warning of density in the vacuum, but 7.5 Å more vacuum moved the energies of NH₃, NH₂ and Br by under 0.001 eV (0.1% of their binding). Vibrations are taken on a rigid slab, so by the reduced mass the stretch of a bond to one of its N, other than H's, can be a quarter or more too low.", "method": "Plane-wave PAW DFT. rev-vdW-DF2 made the structures and vibrations, from starts that learned potentials proposed, and r²SCAN+rVV10, optB88-vdW and RPBE are single points on those structures. optB88-vdW is close kin to rev-vdW-DF2, so their agreement shows little, and RPBE has no dispersion, so it binds large fragments too weakly. A star marks what is adsorbed. Each fragment is alone in its cell on a clean face, where a film that grows is crowded and rough. Energies are electronic, with no zero-point energy unless they say so. The slab is Ti48N48, with its lowest 48 atoms held, in a cell of 1.07 nm² by 25 Å, with a dipole correction. Its k-mesh is 2×2 shifted for structures and 3×3 for energies, which are extrapolated from a Gaussian smearing of 0.2 eV. Each energy had a search for lower electronic states. rev-vdW-DF2's also tested for a magnet, and the other methods have spin only where it found one. Free molecules and solids were relaxed in rev-vdW-DF2 too, in cells and meshes of their own, and each method has one cutoff for them and the slab. Atoms count as bonded within 1.22 times the sum of their covalent radii plus 0.1 Å, and hollows of different stacking aren't told apart. Wavenumbers are with the slab held still, so by the reduced mass the stretch of a bond to one of its atoms is too low, by up to about half where that atom is much the lighter.", "search": "The learned potential PET-MAD relaxed 112 starts, which were made by docking it at random sites. It then tried 96 changes to the lowest. Another learned potential relaxed 144 more starts. DFT relaxed 5 of the proposed structures.", "known_errors": ["Against 9 binding energies of H, O and small molecules on Ru, Rh and Ir, derived from measurements, the mean absolute error was 0.33 eV (29% of the mean size) in rev-vdW-DF2, 0.49 (43%) in r²SCAN+rVV10, 0.33 (29%) in optB88-vdW and 0.29 (25%) in RPBE. In rev-vdW-DF2, all of them were too strong. RPBE's error is mostly that of NH₃ and two alkanes, which it binds too weakly or not at all. In rev-vdW-DF2, 7 differences between them of over 0.2 eV (0.61 on average) were 25% off, and 100% had the right sign. So rev-vdW-DF2 missed our pass mark (0.2 eV and 25%, with differences under 50% off and 85% right in sign). Trends between faces are barely tested. No measured case had a halogen, a precursor or a large ligand, or was on Mo or a compound.", "A random 75 early fragments were searched again, about three times as hard and from another seed. In rev-vdW-DF2 that found a state over 0.1 eV lower (3% of a mean formation energy) in 6 of them, by at most 0.8 eV. The larger ones among them had had about 50 to 65 starts on PET-MAD, where later ones have 112."], "formation_energy_eV": {"reaction": "5 CH4(g) → cyclo[CH2CH2CH2CH2CH]* + 5.5 H2(g)", "rev-vdW-DF2": 3.77, "r²SCAN+rVV10": 4.04, "optB88-vdW": 3.62, "RPBE": 5.37, "range": "1.75 eV, 42% of their mean size (0.42 eV without RPBE)", "signs": "agree"}, "in_rev-vdW-DF2": {"bonded": "C to 1 Ti", "bonds_to_the_slab_Å": {"C1–Ti(s)": [2.22]}, "own_bonds_Å": {"C1–C3": 1.54, "C3–C6": 1.55, "C6–C9": 1.54, "C1–C12": 1.54, "C9–C12": 1.53}, "bader_charge_e": -0.54, "bader_charges_e": {"C1": -0.31, "C3": 0.05, "C6": 0.04, "C9": 0.05, "C12": 0.04}, "work_function_eV": {"clean": 3.17, "with_it": 3.4}, "d_band_centre_of_the_bonded_atoms_when_clean_eV": 0.79, "largest_move_of_a_slab_atom_Å": 0.24, "wavenumbers_cm-1": "54 69 92 139 175 226 250 392 573 633 724 798 863 871 884 892 964 979 1016 1034 1107 1127 1137 1182 1202 1231 1253 1276 1285 1412 1420 1420 1439 2779 2818 2853 2871 2896 2915 2936 2968 2985", "structure_Å": "C1 0.00 0.00 2.30; H2 0.33 1.03 2.54; C3 1.00 -1.02 2.87; H4 1.86 -1.25 2.19; H5 1.48 -0.65 3.79; C6 0.18 -2.30 3.19; H7 0.40 -3.12 2.49; H8 0.42 -2.68 4.19; C9 -1.30 -1.88 3.10; H10 -1.92 -2.29 3.92; H11 -1.77 -2.27 2.17; C12 -1.28 -0.34 3.08; H13 -1.22 0.02 4.13; H14 -2.20 0.08 2.65; Ti(s) -0.14 0.08 0.09"}, "run_times": ["a search for a fragment's poses with the learned potential PET-MAD (110 atoms): 702 s on 16 vCPUs (Intel Xeon).", "relaxations with a learned potential, and not DFT (110 atoms): 26 s on one shared H100.", "rev-vdW-DF2 relaxation of a slab, 6 runs (96 to 110 atoms): 72 to 477 s each on 16 vCPUs (AMD EPYC, Intel Xeon).", "rev-vdW-DF2 single point on a slab, with a search for lower electronic states, 3 runs (96 to 110 atoms): 53 to 357 s each on 16 vCPUs (AMD EPYC, Intel Xeon).", "r²SCAN+rVV10 single point on a slab, with a search for lower electronic states, 2 runs (96 to 110 atoms): 141 to 471 s each on 16 vCPUs (AMD EPYC).", "optB88-vdW single point on a slab, with a search for lower electronic states, 2 runs (96 to 110 atoms): 53 to 228 s each on 16 vCPUs (AMD EPYC).", "RPBE single point on a slab, with a search for lower electronic states, 2 runs (96 to 110 atoms): 44 to 125 s each on 16 vCPUs (AMD EPYC, Intel Xeon).", "rev-vdW-DF2 force constants of an adsorbate by finite differences in the DFT code, 3 runs (110 atoms): 573 to 840 s each on 16 vCPUs (AMD EPYC, Intel Xeon)."]}